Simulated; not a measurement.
{"formula": "Y3Rh2Ge3", "space_group": "Cmcm", "property": "Bader charges", "method": {"name": "r²SCAN, with Bader's analysis of the density", "program": "our DFT code", "known_error": "In our tests on over 100 crystals, our DFT code's and VASP's mean charges of an element differed by 0.01 e in the median, and by about 0.3 e at most, in perchlorates, where our DFT code's match a calculation with all the electrons."}, "notes": ["Sites are numbered by element in the order of the structure's list, and are given only where an element's atoms differ by 0.05 e or more.", "A Bader charge is not an oxidation state: in a salt it's usually smaller, and in an alloy it also counts how the atoms share the space.", "Our own script averages the atoms' charges, and gives any maximum of the density on a bond between two like atoms of a non-metal or metalloid to those atoms.", "Electrons between the atoms, as in an electride, count as an atom's unless the density has a maximum there."], "values": {"mean_charges_e": {"Y": 1.68, "Rh": -1.22, "Ge": -0.87}, "charges_of_unlike_sites_e": {"Ge1": -1.47, "Ge2": -0.57}, "mean_basin_volumes_Å3": {"Y": 15.7, "Rh": 22.9, "Ge": 22.5}}, "structure": {"cell": {"a": 4.277, "b": 10.525, "c": 14.235}, "sites": [["Y", "4c", 0, 0.142, 0.25], ["Y", "8f", 0, 0.4155, 0.1099], ["Rh", "8f", 0, 0.2963, 0.5979], ["Ge", "4c", 0, 0.8419, 0.25], ["Ge", "8f", 0, 0.1198, 0.0373]], "relaxed_in": "r²SCAN", "starting_structure": "a calculated one from the Alexandria database"}, "ground_state": {"method": "r²SCAN", "program": "our DFT code", "energy_above_hull_meV_per_atom": 4, "magnetic_order": "none"}, "run_times": {"this_property": ["Our DFT code, r²SCAN single point with Bader charges (16 atoms, 288 k-points): 11 s on 16 vCPUs (AMD EPYC)."]}}